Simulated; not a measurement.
{"formula": "RbHfF5", "space_group": "Cmce", "property": "point defect", "of": {"defect": "interstitial H"}, "method": {"name": "DD-RSH-CAM supercell at one k-point, with the atoms held where r²SCAN left them after a search in PBEsol, and corrected for its size", "program": "VASP 6.6.1, with our DFT code for the band gap and the permittivities, and pydefect 0.10.1 for the correction", "known_error": "Hydrogen's levels were 0.13 eV from measured ones on average in eight semiconductors, though in wide gaps it came out deep where a shallow state is also seen."}, "notes": ["Charges from +1 to −1 were calculated, in a supercell of 84 atoms whose images lie 11.1 Å apart. There, at one mean-value k-point, away from Γ, VASP relaxed eleven defect structures with PBEsol, and then, with r²SCAN, the best at each charge that the defect held. A relaxation stops, often at its first step in the second functional, once it is predicted to gain under 4 meV more in the first or 8 meV in the second, and that gain is counted. One that runs out of steps may have up to 50 meV left. The size correction (after Kumagai and Oba) uses a static permittivity of 6.3 to 9.2 by axis.", "Only its likeliest places were calculated, so a lower one may have been missed. Only the nearest neighbours are listed, so longer bonds may be left out.", "The remaining notes are on the crystal's structure and ground state.", "The gap of a halide in r²SCAN is typically 25 to 35% too narrow, by our tests."], "caution": "Some of these results are doubtful; see the notes after them.", "values": {"host_band_gap_eV": 13.19, "stable_charges": [1, -1], "transition_levels": [{"charges": "+1/-1", "above_valence_band_eV": 9.16, "below_conduction_band_eV": 4.03}]}, "structure": {"cell": {"a": 13.326, "b": 7.921, "c": 7.917}, "sites": [["Rb", "8d", 0.2033, 0, 0], ["Hf", "8f", 0, 0.1621, 0.3385], ["F", "8d", 0.4121, 0, 0], ["F", "8f", 0, 0.063, 0.7907], ["F", "8f", 0, 0.2096, 0.0643], ["F", "16g", 0.1443, 0.2142, 0.2895]], "relaxed_in": "r²SCAN", "starting_structure": "a measured one from the Crystallography Open Database"}, "ground_state": {"method": "r²SCAN", "program": "our DFT code", "energy_above_hull_meV_per_atom": 0, "magnetic_order": "none"}, "notes_on_the_results": {"notes": ["VASP then ran DD-RSH-CAM on three of the defect's structures and on the perfect cell, with the atoms held. Those are the states that were stable in r²SCAN or might become so, and the hybrid hasn't tested any other charge. The valence-band top is the perfect cell's highest level, moved by r²SCAN's step from its k-point to the true top, and the gap of 13.2 eV is DD-RSH-CAM's by our DFT code. These values leave out spin–orbit coupling, which narrows the ground state's gap by 0.03 eV. DD-RSH-CAM's share of exact exchange falls from 100% at short range to 44% at long range, which is the inverse of the crystal's electronic permittivity, and is half way between at 0.3 Å. Where a band edge is made of d levels whose shell isn't full, DD-RSH-CAM's gap can be far too wide: by 1 to 3 eV in the monoxides from MnO to NiO (Liu et al., 2020, J. Phys.: Condens. Matter 32, 015502). In our tests it is 0.7 eV too wide in TiO₂, whose shell is empty, and in LiCoO₂, whose cobalt has no moment, it is 6.5 eV where HSE06 gives 4.2.", "As the Fermi level rises through the gap, the defect's charge goes from +1 to −1. (+1/−1) lies 9.16 eV above the valence-band top and 4.03 eV below the conduction-band bottom. It takes more than one electron at once (negative U), and there the charge 0 lies 0.73 eV higher.", "Counting from the valence-band top, the study from r²SCAN's energies, in HSE06's gap of 9.1 eV, has (+1/−1) at 6.27 eV. That puts (+1/−1) 2.84 eV below HSE06's conduction-band bottom.", "At a charge of +1, it has 2 F at 1.09 to 1.23 Å. At a charge of −1, it has 1 Hf at 1.86 Å, 2 F at 2.22 to 2.25 Å and 1 Rb at 2.48 Å, and one F atom has moved 0.8 Å away from it.", "At a charge of +1, DD-RSH-CAM leaves a force of 1.1 eV/Å, net of any in the perfect cell, on an atom, so that state might gain up to some tenths of an eV by relaxing.", "The remaining notes are on the crystal's structure and ground state.", "The crystal's relaxation began in space group P2_1/c with 28 atoms in the primitive cell, and ended within 0.03 Å of the higher symmetry of space group Cmce."]}, "run_times": {"this_property": ["Our DFT code, r²SCAN DFPT permittivity and Born charges with their ground state (28 atoms, 3×3×3 k-mesh, further k-points of its own for the field's response): 33 s on 16 vCPUs (AMD EPYC).", "Our DFT code, RPA@r²SCAN dielectric matrix at one q-point with its ground state (28 atoms, 1 k-point, 1,743 empty bands, 150 eV screening cutoff): 57 s on 16 vCPUs (Intel Xeon).", "Our DFT code, DD-RSH-CAM single point (28 atoms, 20 k-points): 3.5 min on 16 vCPUs (Intel Xeon).", "Our DFT code, DD-RSH-CAM's screened stand-in single point with band energies (28 atoms, 20 k-points, bands at 3 k-points): 4.9 min on 16 vCPUs (Intel Xeon).", "Our DFT code, r²SCAN single point (28 atoms, 3×3×3 k-mesh): 22 s on 4 vCPUs (Intel Xeon).", "Our DFT code, r²SCAN single point (28 atoms, 90 k-points): 8 s on 16 vCPUs (AMD EPYC).", "Our DFT code, HSE06 single point with band energies (28 atoms, 20 k-points, bands at 3 k-points): 3.7 min on 16 vCPUs (AMD EPYC).", "Our DFT code, r²SCAN single point with band energies (28 atoms, 48 k-points, bands at 4 k-points): 14 s on 16 vCPUs (Intel Xeon).", "Our DFT code, r²SCAN DFPT Γ-point phonons, permittivity and Born charges with their ground state (28 atoms, 3×3×3 k-mesh, further k-points of its own for the field's response): 77 s on 16 vCPUs (AMD EPYC).", "pydefect, finite-size charge corrections, 13 runs: 2 to 4 s each on 4 vCPUs, summing to 39 s.", "Its runs, timed or not, include those on the perfect crystal, and the semilocal search for the defect's structures."]}}